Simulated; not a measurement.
{"formula": "FrHBr2", "space_group": "C2/c", "property": "spin–orbit splittings at the band edges", "method": {"name": "r²SCAN with spin–orbit coupling", "program": "dft", "known_error": "In our tests on 11 semiconductors with no atom heavier than tellurium, r²SCAN's split-off energies were typically 5% under the measured ones (in Carrier and Wei, arXiv:cond-mat/0403409), while its gaps are usually too narrow, and its spin splittings have had only one test against measurement (Sakano et al., arXiv:1205.3005)."}, "notes": ["The bands, and so the gap, were made self-consistent with spin–orbit coupling, with no atom moved.", "The crystal has an inversion, which with time reversal keeps every level twofold, so no band's spins are split.", "Coordinates of k are in the reciprocal axes of the conventional cell.", "The remaining notes are on the crystal's structure and ground state.", "Nearly all the compounds of Fr from which the hull is built are copies of like elements' compounds, so a missing competing phase is likelier than usual.", "The gap of a halide in r²SCAN+rVV10 is typically 25 to 35% too narrow, by our tests."], "values": {"r²SCAN_gap_without_the_coupling_eV": 4.97, "r²SCAN_gap_with_the_coupling_eV": 4.91, "valence_top_at": "zone-boundary point k = (0.5, 0.5, −0.5)", "conduction_bottom_at": "Γ", "valence_spin_splitting_meV": 0, "valence_spin_splitting_coefficient_α_eV_Å": 0, "conduction_spin_splitting_meV": 0, "conduction_spin_splitting_coefficient_α_eV_Å": 0}, "structure": {"cell": {"a": 11.78, "b": 5.929, "c": 10.434, "beta": 120.33}, "sites": [["Fr", "4c", 0.25, 0.25, 0], ["H", "4a", 0, 0, 0], ["Br", "8f", 0.1033, 0.2192, 0.5922]], "relaxed_in": "r²SCAN+rVV10", "starting_structure": "a guess, made by putting other elements into another crystal's structure, with its cell estimated from like compounds, by learned potentials and a fit to DFT's volumes"}, "ground_state": {"method": "r²SCAN+rVV10", "program": "dft", "energy_above_hull_meV_per_atom": 16, "magnetic_order": "none"}, "notes_on_the_results": {"notes": ["Without the coupling, neither edge is a threefold level that lies clear of the other bands, so no split-off energy is given."]}, "run_times": {"this_property": ["r²SCAN single point, 2 runs (8 atoms): 5 s (30 k-points) and 27 s (144 k-points) on 4 vCPUs.", "r²SCAN single point with band energies, 2 runs (8 atoms, 30 k-points): 6 s (bands at 12 k-points) and 14 s (bands at 77 k-points) on 4 vCPUs (AMD EPYC).", "r²SCAN+SOC single point with band energies (8 atoms, 30 k-points, with a search for the band edges over many further k-points): 2.1 min on 16 vCPUs (Intel Xeon).", "Together these used 37 vCPU-minutes."]}}